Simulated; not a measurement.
{"formula": "Mg(NH3)2Br2", "space_group": "Pnma", "property": "relaxed structure and formation energy", "method": {"name": "r²SCAN+rVV10", "program": "dft", "known_error": "On molecular and organic crystals with hydrogen in our tests, none with a Hubbard U, it put 14 formation energies 0.1 eV per atom below their measured enthalpies, and made volumes 5% too small, on average. Its competing phases and elements may have used any of our builds. Put on one zero, their energies agreed within 0.13 meV per atom in nine of ten, but about one magnetic run in fifty ended in another state."}, "notes": ["A learned potential took the relaxation's first steps, and DFT finished it. No distortion of lower symmetry was looked for, except any that an order of spins or orbitals brings, so the crystal may be unstable against one.", "The hull is built from a list of measured and predicted phases of these elements, in the same method. Most of those were relaxed by a learned potential and then loosely by DFT, which in a few left the potential's cell as it was.", "The formation energy leaves out zero-point energy, which matters with so much hydrogen, and in our tests those of compounds rich in N–H bonds lay 0.06 to 0.19 eV per atom below their measured enthalpies.", "A label such as N1 counts that element's sites, in the structure's order.", "The formation energy is relative to hcp Mg, N₂ molecules, H₂ molecules and solid Br₂.", "Our list of phases has no other structure of this formula, so none was compared.", "The gap in r²SCAN+rVV10 is typically 20 to 30% too narrow, by our tests."], "structure": {"cell": {"a": 5.897, "b": 7.892, "c": 11.794}, "sites": [["Mg", "4c", 0.0018, 0.25, 0.0002], ["N", "4c", 0.2383, 0.25, 0.6236], ["N", "4c", 0.255, 0.25, 0.1291], ["H", "4c", 0.295, 0.25, 0.7051], ["H", "4c", 0.4172, 0.25, 0.0994], ["H", "8d", 0.1333, 0.1477, 0.6168], ["H", "8d", 0.2438, 0.1479, 0.1818], ["Br", "8d", 0.2227, 0.0017, 0.8857]], "relaxed_in": "r²SCAN+rVV10", "before_relaxation": {"source": "a calculated one from the Materials Project", "space_group": "Pnma", "cell": {"a": 6.012, "b": 8.047, "c": 12.006}, "sites": [["Mg", "4c", 0.001, 0.25, 0.0001], ["N", "4c", 0.2392, 0.25, 0.623], ["N", "4c", 0.2519, 0.25, 0.1291], ["H", "4c", 0.2918, 0.25, 0.7044], ["H", "4c", 0.4137, 0.25, 0.1016], ["H", "8d", 0.1358, 0.1489, 0.615], ["H", "8d", 0.2392, 0.1494, 0.1816], ["Br", "8d", 0.2217, 0.0008, 0.8868]]}}, "values": {"formation_energy_eV_per_atom": -0.84, "energy_above_hull_meV_per_atom": 0, "cohesive_energy_eV_per_atom": 3.42, "band_gap_eV": 4.88, "gap_is_direct": true, "least_direct_gap_eV": 4.88, "density_g_per_cm3": 2.64, "volume_Å3_per_atom": 12.48, "magnetic_order": "none", "dimensions_of_bonding": 1, "is_polar": false, "nearest_neighbours_Å": {"N–H": 1.02, "Mg–N": 2.13, "H–Br": 2.68}, "neighbours": {"Mg": "2 N at 2.13 Å (178° apart) and 4 Br (2 at 2.71 and 2 at 2.74 Å) [MgN₂Br₄ octahedron]", "N1 and N2": "3 H at 1.02 Å and 1 Mg at 2.13 Å", "H1 and H2": "1 N at 1.02 Å, facing 2 Br at 2.91 to 2.93 Å (N–H···Br 130 to 132°)", "H3 and H4": "1 N at 1.02 Å, facing 1 Br at 2.68 to 2.69 Å (N–H···Br 153°)", "Br": "2 H at 2.68 and 2.69 Å (bonded to other atoms) and 2 Mg at 2.71 and 2.74 Å (Mg–Br–Mg 93°)"}, "shortest_distances_of_other_pairs_Å": {"Mg–Mg": 3.95}, "lowest_mixture_of_other_formulas": [{"formula": "NH4Br", "space_group": "P-43m", "share_of_atoms": 0.545, "formation_energy_eV_per_atom": -0.6, "structure_is_from": "the Materials Project"}, {"formula": "Mg(NH2)2", "space_group": "I4_1/acd", "share_of_atoms": 0.318, "formation_energy_eV_per_atom": -0.614}, {"formula": "MgBr2", "space_group": "P-3m1", "share_of_atoms": 0.136, "formation_energy_eV_per_atom": -1.71, "structure_is_from": "the Materials Project"}], "energy_above_that_mixture_meV_per_atom": -85}, "measured": ["Measured on MgBr2(NH3)2 (phase not stated): formation enthalpy -790 kJ/mol (single crystal)."], "notes_on_the_results": {"notes": ["Through its 2 N and 4 Br, Mg shares edges with 2 Mg.", "The strongest bonds, judged by their lengths, form chains, and the shortest contact between those is H–Br at 2.68 Å. Between atoms other than H it is N–Br at 3.62 Å.", "The relaxed crystal is itself among the listed phases, one from the Materials Project, and the Materials Project or the COD lists a sample in its space group.", "No moments survive from a start with parallel spins.", "The band gap is direct, at Γ."]}, "run_times": {"relaxation_and_ground_state": ["The learned potential PET-MAD, first guess at the structure, which DFT may not use (44 atoms): 17 s on 4 vCPUs (AMD EPYC).", "r²SCAN+rVV10 single point (44 atoms, 16 k-points, spin-polarised): 11 s on 16 vCPUs (AMD EPYC).", "r²SCAN+rVV10 relaxation, 2 runs (44 atoms): 10 s (16 k-points, 7 steps) and 12 s (80 k-points, 2 steps) on 16 vCPUs (AMD EPYC).", "r²SCAN+rVV10 single point with band energies, 2 runs (44 atoms, 16 k-points): 8 s (bands at 4 k-points) and 30 s (bands at 58 k-points) on 16 vCPUs.", "Together these used 20 vCPU-minutes."]}}